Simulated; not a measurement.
{"formula": "SrZnGe", "space_group": "P6_3/mmc", "property": "electric field gradients and quadrupole couplings", "method": {"name": "r²SCAN", "program": "dft", "known_error": "In our tests on 74 crystals, 83 quadrupole couplings of various elements lay typically 10% from the measured ones, and within 25% four times in five, though small ones can be far off."}, "notes": ["The gradients are for atoms at rest. Vzz is the tensor's principal value of largest size. A coupling is the size of eQVzz/h, for the isotope's tabulated quadrupole moment Q (Stone, IAEA, INDC(NDS)-0833, 2021). A site's number counts its element's sites in the structure's order."], "caution": "Some of these results are doubtful; see the notes after them.", "values": {"sites": {"Sr1": {"Vzz_1e21_V_per_m2": -0.92, "asymmetry": 0.0, "isotope": "87Sr", "quadrupole_coupling_size_MHz": 6.79, "highest_NQR_line_MHz": 1.13}, "Sr2": {"Vzz_1e21_V_per_m2": -2.4, "asymmetry": 0.0, "isotope": "87Sr", "quadrupole_coupling_size_MHz": 17.7, "highest_NQR_line_MHz": 2.95}, "Zn": {"Vzz_1e21_V_per_m2": 10.1, "asymmetry": 0.0, "Vzz_axis": "along c", "isotope": "67Zn", "quadrupole_coupling_size_MHz": 29.9, "highest_NQR_line_MHz": 8.97}, "Ge": {"Vzz_1e21_V_per_m2": -1.35, "asymmetry": 0.0, "isotope": "73Ge", "quadrupole_coupling_size_MHz": 6.4, "highest_NQR_line_MHz": 1.07}}}, "structure": {"cell": {"a": 4.309, "c": 18.337}, "sites": [["Sr", "2a", 0, 0, 0], ["Sr", "2b", 0, 0, 0.25], ["Zn", "4f", "1/3", "2/3", 0.1252], ["Ge", "4f", "1/3", "2/3", 0.6235]], "relaxed_in": "r²SCAN", "starting_structure": "a calculated one from the Alexandria database"}, "ground_state": {"method": "r²SCAN", "program": "dft", "energy_above_hull_meV_per_atom": 15, "magnetic_order": "none"}, "notes_on_the_results": {"notes": ["At Sr1, Sr2 and Ge, a coarser mesh of k-points may change the gradient by up to a quarter, or by 0.04 × 10²¹ V/m² where it is small.", "The remaining notes are on the crystal's structure and ground state.", "The crystal lies 15 meV per atom above another structure of this formula, one built by analogy with a form of SrZnSi, in space group P6_3/mmc too but with its atoms arranged differently."]}, "run_times": {"this_property": ["r²SCAN single point with electric field gradients (12 atoms, 900 k-points): 12 s on 16 vCPUs (AMD EPYC).", "r²SCAN single point with electric field gradients (12 atoms, 432 k-points): 21 s on 4 vCPUs (AMD EPYC).", "Together these used 4.6 vCPU-minutes."]}}